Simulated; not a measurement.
{"formula": "CoI2·2H2O", "space_group": "P-1", "property": "refractive index and optical absorption", "method": {"name": "r²SCAN+U+rVV10 by independent particles, moved to HSE06's gap, without excitons, local fields, phonons or spin–orbit coupling", "program": "dft", "known_error": "We have no test on magnets, and in our tests on 54 other crystals with direct gaps over 1.2 eV, it missed the refractive index measured below the gap by 3% on average."}, "notes": ["In a magnet one shift for all transitions is crude, and those within an ion's own shell, which colour many such crystals, are missing. Local fields would lower the index and the absorption most for light polarised perpendicular to its chains. If p, d or f levels of I form a band edge, spin–orbit coupling mixes them, which can brighten a weak or forbidden transition, though not one that parity forbids, and can shrink the spread between polarisations.", "Spin–orbit coupling, which is left out, narrows the band gap by an estimated 0.09 eV, and may move the onsets by as much.", "The onsets share the error of HSE06's gap. In our tests on 44 magnetic insulators of 3d metals, HSE06 missed the measured gap, mostly an edge of absorption, by 0.7 eV on average, and was usually too wide.", "The remaining notes are on the crystal's structure and ground state.", "In our tests on oxides, the gap in r²SCAN with a U missed measured ones by 0.5 eV on average, and was about as often too wide as too narrow.", "r²SCAN+U+rVV10 can choose the wrong magnetic order, or give one to a crystal that really has none.", "With a U, an order of the d orbitals can distort a crystal far more than it really does."], "values": {"refractive_index_at_long_wavelengths": 1.92, "electronic_permittivity": 3.68, "refractive_index_at_589_nm": 1.98, "refractive_index_at_589_nm_by_polarisation": {"at 24° from b": 1.86, "at 49° from c": 2.03, "at 19° from a": 2.04}, "birefringence_at_long_wavelengths": 0.152, "birefringence_at_589_nm": 0.183, "abbe_number": 20, "onset_of_direct_absorption_at_1_per_μm_eV": 3.65, "onset_above_band_gap_eV": 0.56, "onset_of_direct_absorption_at_10_per_μm_eV": 4.08, "direct_absorption_at_589_nm_per_μm": 0, "efficiency_of_an_ideal_solar_cell_0.5_μm_thick_by_direct_absorption_percent": 0.7}, "structure": {"cell": {"a": 4.055, "b": 5.788, "c": 6.59, "alpha": 97.6, "beta": 105.97, "gamma": 92.75}, "sites": [["Co", "1a", 0, 0, 0], ["O", "2i", 0.0602, 0.7249, 0.168], ["H", "2i", 0.125, 0.3981, 0.8565], ["H", "2i", 0.158, 0.7603, 0.3228], ["I", "2i", 0.3722, 0.7755, 0.7311]], "relaxed_in": "r²SCAN+U+rVV10 (U = 2.3 eV on Co)", "starting_structure": "a guess, made by putting other elements into a known structure and scaling its cell"}, "ground_state": {"method": "r²SCAN+U+rVV10", "program": "dft", "energy_above_hull_meV_per_atom": 5, "magnetic_order": "antiferromagnetic"}, "notes_on_the_results": {"notes": ["Every transition is moved up by 0.88 eV, which makes the least direct gap 3.10 eV, as in HSE06. That is also its band gap.", "The transition across r²SCAN+U+rVV10's least direct gap is forbidden or nearly so: its Kane energy 2|p|²/m is under 0.01 eV. The first transition at that point whose mean Kane energy is 1 eV or more lies 1.13 eV higher.", "Direct absorption that is under 1 per μm, but can still matter in a thick piece, begins at the least direct gap of 3.10 eV.", "Some polarisation reaches 1 per μm at 3.59 eV, and at 3.98 eV all of them do, a spread of 0.39 eV. The first polarisation lies at 36° from a and the last at 34° from c, 80° apart.", "Up to 10 eV, the mean ε₂, smoothed by 0.1 eV, has peaks of 1.9 at 4.3 eV and 7.2 at 7.9 eV.", "Sunlight (AM1.5G) offers 1.4 mA/cm² above the band gap of 3.10 eV, of which a film 500 nm thick on a mirror, with no reflection at its front, absorbs 0.3. With only the radiative loss of a perfect absorber with that gap, a film's efficiency would be 0.7%.", "The remaining notes are on the crystal's structure and ground state.", "The crystal's relaxation began in space group C2/m with 9 atoms in the primitive cell, and didn't keep that symmetry."]}, "run_times": {"this_property": ["HSE06 single point with band energies (18 atoms, 30 k-points, bands at 7 k-points, spin-polarised): 54 s on 16 vCPUs (Intel Xeon).", "r²SCAN+U+rVV10 single point with independent-particle optics (18 atoms, 128 k-points, 64-point k-mesh for the optics, 137 bands, k·p interpolation between the k-points, spin-polarised): 68 s on 16 vCPUs (Intel Xeon).", "r²SCAN+U+rVV10 single point with independent-particle optics (18 atoms, 128 k-points, 1 k-point for the optics, 38 empty bands, spin-polarised): 1.9 min on 16 vCPUs (Intel Xeon).", "Together these used 63 vCPU-minutes."]}}